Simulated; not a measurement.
{"formula": "VBr4", "space_group": "P-42m", "property": "refractive index and optical absorption", "method": {"name": "r²SCAN+U+rVV10 by independent particles, moved to HSE06's gap, without excitons, local fields, phonons or spin–orbit coupling", "program": "dft", "known_error": "We have no test on magnets, and in our tests on 54 other crystals with direct gaps over 1.2 eV, it missed the refractive index measured below the gap by 3% on average."}, "notes": ["HSE06 can hold up moments and open a false gap in a compound that is really a metal, as many with one d electron or a mixed valence are.", "The onsets share the error of HSE06's gap. In our tests on 44 magnetic insulators of 3d metals, HSE06 missed the measured gap, mostly an edge of absorption, by 0.7 eV on average, and was usually too wide.", "The remaining notes are on the crystal's structure and ground state.", "In our tests on five chlorides and bromides, the gap in r²SCAN with a U was up to 1.5 eV too narrow.", "r²SCAN+U+rVV10 can choose the wrong magnetic order, or give one to a crystal that really has none.", "A U can give moments to a compound with one d electron that really has none, as it does the metal SrVO₃, and VO₂, whose ions really pair.", "With a U, an order of the d orbitals can distort a crystal far more than it really does."], "caution": "Some of these results are doubtful; see the notes after them.", "structure": {"cell": {"a": 5.487, "c": 5.563}, "sites": [["V", "1a", 0, 0, 0], ["Br", "4n", 0.2377, 0.2377, 0.2438]], "relaxed_in": "r²SCAN+U+rVV10 (U = 1 eV on V)", "starting_structure": "a calculated one, made by putting other elements into a structure from the Materials Project or the Crystallography Open Database and relaxing it with the learned potential PET-OMat"}, "values": {"refractive_index_at_long_wavelengths": 2.0, "electronic_permittivity": 4.02, "refractive_index_at_589_nm": 2.1, "refractive_index_at_589_nm_by_polarisation": {"across c": 2.04, "along c": 2.21}, "abbe_number": null, "onset_of_direct_absorption_at_1_per_μm_eV": 1.94, "onset_above_band_gap_eV": 0.12, "onset_of_direct_absorption_at_10_per_μm_eV": 2.81, "direct_absorption_at_589_nm_per_μm": 3.4, "efficiency_of_an_ideal_solar_cell_0.5_μm_thick_by_direct_absorption_percent": 14.4}, "ground_state": {"method": "r²SCAN+U+rVV10", "program": "dft", "energy_above_hull_meV_per_atom": 78, "magnetic_order": "antiferromagnetic"}, "notes_on_the_results": {"notes": ["Every transition is moved up by 1.22 eV, which makes the least direct gap 1.82 eV, as in HSE06. That is also its band gap.", "The transition across r²SCAN+U+rVV10's least direct gap is forbidden or nearly so: its Kane energy 2|p|²/m is under 0.01 eV. The first transition at that point whose mean Kane energy is 1 eV or more lies 3.01 eV higher.", "Some polarisation reaches 1 per μm at 1.90 eV, and at 2.02 eV all of them do, a spread of 0.12 eV. By axis, it is first reached at 1.90 eV across c and 2.02 eV along c.", "Up to 9 eV, the mean ε₂, smoothed by 0.1 eV, has 5 peaks, of which the lowest in energy and the most prominent are 0.45 at 2.1 eV, 1.9 at 3.3 eV, 4.2 at 4.2 eV and 4.6 at 6.6 eV.", "Light of 589 nm lies above the direct gap, so the index there is the real part of a complex one, which we haven't tested and which can change fast with the wavelength. The mean index rises by 0.0623 from 656 to 486 nm, for an Abbe number of 17.5, which doesn't count, since the crystal absorbs at or near those wavelengths.", "Sunlight (AM1.5G) offers 19.0 mA/cm² above the band gap of 1.82 eV, of which a film 500 nm thick on a mirror, with no reflection at its front, absorbs 10.4. With only the radiative loss of a perfect absorber with that gap, a film's efficiency would be 14.4%. That is as uncertain as the absorption near the edge.", "The shift exceeds the gap that it corrects, so the strength of the absorption near the edge is uncertain. Where that absorption is strong, the index is uncertain too, even at long wavelengths. In a magnet one shift for all transitions is crude, and those within an ion's own shell, which colour many such crystals, are missing.", "The remaining notes are on the crystal's structure and ground state.", "The crystal's structure is within 0.1 Å of space group P-43m.", "The crystal's relaxation began in space group P-43m with 5 atoms in the primitive cell, and didn't keep that symmetry.", "Another structure of this formula, one built by analogy with a form of NbBr₄, in space group P2/m, lies 20 meV per atom below the crystal."]}, "run_times": {"this_property": ["HSE06 single point with band energies (10 atoms, 3×3×3 k-mesh, bands at 4 k-points, spin-polarised): 38 s on 16 vCPUs (Intel Xeon).", "r²SCAN+U+rVV10 single point with independent-particle optics (10 atoms, 5×5×5 k-mesh, 109 bands, k·p interpolation between the k-points, spin-polarised): 2.5 min on 4 vCPUs (Intel Xeon).", "r²SCAN+U+rVV10 single point with independent-particle optics (10 atoms, 5×5×5 k-mesh, 1 k-point for the optics, 27 empty bands, spin-polarised): 68 s on 4 vCPUs (Intel Xeon).", "Together these used 25 vCPU-minutes."]}}